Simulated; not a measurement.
{"material": "amorphous Ge₄₀Sb₂₂Te₃₈", "family": "infrared chalcogenide glasses", "design": {"base": "Sb", "second": "Ge", "second_percent": 40, "third": "Te", "third_percent": 38, "fourth": null, "fourth_percent": 0}, "nominal_atomic_percent": {"Ge": 40.0, "Sb": 22.0, "Te": 38.0}, "method": "One cell of this glass, which learned potentials quenched from the melt and DFT then relaxed. One cell's values scatter about the glass's. The melts were cooled under a load, which was chosen to bring six trial glasses near their measured densities. So fast a quench leaves more disorder than a real glass has, and the composition may really crystallise or unmix. VASP then calculated the cells in r²SCAN+rVV10 at one k-point, without spin. A cell counts as relaxed if no force is over 0.15 eV/Å. A learned potential proposes how the ions follow a strain or a field, and directions in which it slides are pinned. That can leave one cell's modulus a fifth too high. The moduli are Voigt's averages, an upper bound. Neighbours are counted within 0.4 Å of the sum of their covalent radii but not across four-membered rings, and their means are over the atoms. The mean bond length averages each kind of bond's median. The formation energy is from the elements' crystals and molecules, whose runs had their own cutoff and k-meshes, with no correction. The electrons' responses are plain r²SCAN's. The spectrum is of independent electrons on a finer mesh, with the empty bands raised by HSE06's shift. Tauc's line is fitted where α is 100,000 to 400,000 per cm. The index is at 1550 nm, from that spectrum alone. The index leaves out the defects' absorption, below the Tauc gap or under 0.25 eV in r²SCAN. A nearly gapless cell's index can be a fifth from the others'.", "check_against_measurements": {"summary": "Against measurements on chalcogenide films and glasses, this method's mean error, and its root-mean-square error in a change, were: density 3% low and 4% (32 cases, and 1 with no value); Young's modulus 14% low and 20% (32 cases); index 7% high and 11% (18 cases); dielectric constant κ 4% high and 24% (8 cases, and 2 with no value); Tauc gap 22% low and 29% (27 cases). Over amorphous materials of all sorts, they were 1% high and 2% for 50 bond lengths, and 1% high and 13% for 53 coordination numbers. Between like materials the Tauc gap did no better than predicting no change. There were too few cases to judge dielectric constant κ. No formation energy or thermal conductivity was compared.", "properties": {"density": {"bar": "met", "least_change_taken_as_resolved": "10%"}, "Young's modulus": {"bar": "missed, with an error in a change of 20%, against a bar of 13% and 44% for predicting no change", "least_change_taken_as_resolved": "22%"}, "refractive index": {"bar": "missed, with an error in a change of 11%, against a bar of 3.5% and 22% for predicting no change", "least_change_taken_as_resolved": "13%"}, "mean bond length": {"bar": "missed, with an error in a change of 2.7% among films, against a bar of 2% and 22% for predicting no change", "least_change_taken_as_resolved": "4%"}, "mean coordination number": {"bar": "missed, with an error in a change of 13% (15% among films), against a bar of 10% and 69% for predicting no change", "least_change_taken_as_resolved": "17%"}}, "failed": {"Tauc gap, between like materials": "an error in a change of 29%, against a bar of 9% and 24% for predicting no change"}}, "atoms_in_the_cell": {"Ge": 40, "Sb": 22, "Te": 38}, "density_g_per_cm3": 5.74, "youngs_modulus_gpa": 34.832, "mean_coordination": 3.08, "mean_bond_length_angstrom": 2.711, "formation_energy_ev_per_atom": 0.096, "refractive_index": 5.406, "bulk_modulus_gpa": 25.846, "shear_modulus_gpa": 13.655, "hse06_gap_between_levels_at_gamma_ev": 0.316, "failures": ["It gave no response to a field. Its gap in r²SCAN is under 0.25 eV, which is too narrow for a finite field."], "structure_from_the_learned_potential": {"cubic_cell_side_angstrom": 14.437, "positions_angstrom": {"Ge": [[0.617, 0.568, 3.587], [6.742, 8.268, 4.703], [1.129, 11.074, 2.389], [6.655, 8.623, 0.044], [13.62, 4.848, 9.612], [11.023, 4.687, 6.313], [0.571, 8.538, 4.634], [11.962, 8.025, 7.251], [1.027, 7.473, 0.661], [12.127, 1.457, 11.224], [13.206, 9.34, 10.76], [11.437, 4.876, 0.299], [4.996, 11.742, 12.153], [8.212, 9.225, 12.603], [1.753, 3.834, 9.756], [9.965, 1.194, 0.872], [0.664, 6.443, 6.12], [8.585, 0.224, 13.303], [3.47, 9.246, 8.742], [5.973, 6.241, 14.426], [8.345, 14.17, 4.419], [11.086, 13.695, 11.111], [1.922, 7.335, 8.138], [2.738, 0.683, 10.889], [6.034, 5.212, 2.222], [2.811, 10.911, 0.642], [8.891, 2.263, 9.677], [3.602, 3.317, 4.852], [13.032, 5.805, 7.289], [10.292, 10.603, 12.139], [12.158, 2.305, 0.257], [10.071, 6.129, 4.428], [10.26, 8.358, 5.518], [14.305, 13.96, 8.995], [10.38, 10.663, 4.543], [4.846, 2.694, 7.046], [9.738, 4.364, 8.475], [4.047, 5.46, 3.649], [5.579, 13.779, 0.881], [7.839, 6.506, 3.33]], "Sb": [[13.73, 13.988, 5.964], [5.255, 7.827, 10.13], [2.615, 10.426, 4.526], [8.903, 1.582, 6.312], [12.952, 11.601, 4.507], [9.704, 6.739, 13.108], [8.92, 8.01, 1.401], [4.153, 8.696, 12.641], [11.001, 5.632, 10.528], [7.241, 5.331, 8.313], [10.624, 13.893, 7.497], [6.485, 2.574, 2.325], [1.381, 3.641, 1.03], [3.711, 13.0, 8.165], [1.537, 5.85, 2.873], [14.146, 2.005, 12.768], [6.542, 10.813, 3.549], [8.813, 13.994, 9.757], [4.739, 9.362, 1.785], [5.727, 13.875, 3.734], [0.571, 13.802, 11.77], [9.143, 10.826, 2.155]], "Te": [[6.927, 4.141, 5.775], [3.201, 1.785, 2.693], [0.514, 7.088, 10.412], [7.423, 5.029, 12.69], [10.064, 2.885, 12.038], [6.046, 1.674, 14.085], [3.08, 3.034, 11.956], [13.961, 5.631, 13.774], [10.853, 8.454, 9.581], [9.184, 3.438, 1.964], [10.974, 12.846, 13.544], [12.302, 12.005, 9.527], [2.014, 13.059, 5.564], [3.521, 6.075, 13.523], [5.873, 0.188, 6.725], [13.797, 9.856, 6.774], [5.19, 14.025, 10.703], [8.083, 8.336, 6.958], [3.221, 13.31, 14.141], [4.353, 7.416, 5.385], [13.553, 2.647, 2.482], [6.401, 2.99, 9.813], [2.192, 1.518, 8.386], [1.459, 9.576, 13.195], [3.624, 5.396, 8.639], [2.127, 11.119, 9.972], [12.574, 1.709, 8.701], [11.991, 6.149, 2.643], [11.359, 2.401, 5.146], [13.758, 9.137, 2.153], [6.917, 10.195, 10.477], [5.005, 10.678, 7.166], [1.077, 3.883, 5.465], [8.687, 12.032, 6.064], [12.093, 8.963, 13.229], [7.155, 12.218, 13.861], [10.477, 13.943, 2.866], [14.185, 13.218, 1.793]]}}, "structure_relaxed_by_dft": {"cubic_cell_side_angstrom": 14.451, "positions_angstrom": {"Ge": [[0.58, 0.583, 3.674], [6.728, 8.241, 4.677], [1.042, 11.203, 2.51], [6.624, 8.691, 0.093], [13.662, 4.82, 9.597], [11.057, 4.613, 6.303], [1.176, 8.139, 4.205], [11.952, 7.996, 7.316], [0.686, 7.637, 0.55], [12.122, 1.516, 11.235], [13.115, 9.231, 10.538], [11.294, 4.867, 0.216], [5.051, 11.789, 12.231], [8.171, 9.336, 12.632], [1.759, 3.797, 9.698], [10.02, 1.079, 0.918], [0.597, 6.502, 6.066], [8.68, 0.12, 13.338], [3.42, 9.281, 8.808], [5.939, 6.283, 14.401], [8.413, 14.153, 4.457], [11.178, 13.714, 11.159], [1.916, 7.335, 8.082], [2.699, 0.684, 11.011], [6.003, 5.273, 2.181], [2.754, 10.934, 0.754], [8.899, 2.286, 9.625], [3.506, 3.376, 4.819], [13.028, 5.786, 7.294], [10.313, 10.648, 12.02], [12.148, 2.308, 0.259], [10.093, 6.049, 4.404], [10.307, 8.28, 5.512], [14.311, 13.941, 9.054], [10.441, 10.583, 4.616], [4.889, 2.699, 6.974], [9.741, 4.418, 8.497], [4.059, 5.532, 3.645], [5.612, 13.815, 0.911], [7.835, 6.494, 3.326]], "Sb": [[13.686, 13.907, 5.949], [5.274, 7.865, 10.168], [2.641, 10.556, 4.604], [8.967, 1.605, 6.315], [13.078, 11.288, 4.843], [9.525, 6.815, 13.006], [8.916, 8.047, 1.403], [4.208, 8.717, 12.694], [10.992, 5.571, 10.644], [7.251, 5.394, 8.285], [10.603, 13.949, 7.492], [6.442, 2.623, 2.33], [1.395, 3.544, 0.87], [3.777, 13.043, 8.16], [1.691, 6.058, 2.504], [14.136, 2.002, 12.815], [6.553, 10.846, 3.61], [8.88, 14.024, 9.827], [4.694, 9.406, 1.895], [5.798, 13.967, 3.743], [0.505, 13.839, 11.87], [9.187, 10.813, 2.214]], "Te": [[6.776, 4.256, 5.701], [3.215, 1.926, 2.594], [0.576, 7.025, 10.415], [7.315, 5.057, 12.585], [10.02, 2.918, 12.043], [6.068, 1.696, 14.106], [3.074, 3.077, 11.95], [13.935, 5.621, 13.715], [10.643, 8.344, 9.552], [9.226, 3.341, 1.973], [11.047, 12.765, 13.574], [12.321, 11.984, 9.553], [2.113, 13.251, 5.563], [3.48, 6.12, 13.505], [5.949, 0.126, 6.783], [13.845, 9.786, 7.137], [5.179, 14.107, 10.803], [8.09, 8.345, 6.926], [3.25, 13.312, 14.208], [4.328, 7.471, 5.426], [13.606, 2.688, 2.469], [6.375, 2.971, 9.634], [2.2, 1.426, 8.452], [1.406, 9.607, 13.227], [3.612, 5.377, 8.596], [2.195, 11.17, 10.142], [12.597, 1.703, 8.687], [11.931, 6.172, 2.537], [11.45, 2.324, 5.131], [13.724, 9.164, 2.34], [6.913, 10.252, 10.455], [4.983, 10.652, 7.193], [1.018, 3.902, 5.568], [8.727, 11.996, 6.125], [12.163, 8.993, 13.074], [7.282, 12.246, 13.982], [10.579, 13.896, 2.971], [14.215, 13.34, 1.742]]}}, "run_times": ["melt and quench on a learned NEP in LAMMPS, and an anneal on PET-MAD-S 1.6, 6 runs (100 atoms): 887 to 1,475 s each on 4 vCPUs (AMD EPYC).", "r²SCAN+rVV10 relaxation in VASP, 6 runs (100 atoms): 627 to 2,782 s each on 16 vCPUs (AMD EPYC, Intel Xeon).", "r²SCAN response to a field in VASP, with no result, 3 runs: 86 to 112 s each on 16 vCPUs (AMD EPYC).", "r²SCAN+rVV10 elastic constants in VASP, 6 runs (100 atoms): 580 to 1,424 s each on 16 vCPUs (AMD EPYC, Intel Xeon).", "HSE06 levels in VASP, 4 runs (100 atoms): 153 to 344 s each on 16 vCPUs (AMD EPYC).", "r²SCAN optical spectrum in VASP, 4 runs (100 atoms): 309 to 766 s each on 16 vCPUs (AMD EPYC, Intel Xeon).", "r²SCAN response to a field in VASP (100 atoms): 2,854 s on 16 vCPUs (AMD EPYC).", "r²SCAN+rVV10 force constants in VASP (100 atoms): 809 s on 16 vCPUs (AMD EPYC)."]}